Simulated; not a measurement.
{"formula": "NiO2", "space_group": "R-3m", "property": "large polarons", "method": {"name": "r²SCAN+U+rVV10 (U = 2.4 eV on Ni), by Fröhlich's model and Feynman's solution of it, from the band masses, the Born charges and the vibrations at Γ, with the response to a field in r²SCAN+U (U = 2.4 eV on Ni)", "program": "dft", "known_error": "In our tests on six simple semiconductors and halides, the electrons' coupling lay within 20% of the value that follows from measurements in five (listed by Devreese, arXiv:cond-mat/0004497) and was half of it in CuCl (whose measured phonon we took from memory), and holes, edges of d or f bands and compounds of Pb, Bi or Po weren't tested."}, "notes": ["Masses are in electron masses, at the polar phonons' energy from each band edge, and α is the Fröhlich coupling. The model leaves out short-range forces, which can trap a carrier whatever its α.", "Here k is in the reciprocal vectors of the cell that is given.", "The remaining notes are on the crystal's structure and ground state.", "In a compound of low-spin Fe, Co or Ni without moments, the gap in r²SCAN+U+rVV10 can be too wide as well as too narrow."], "values": {"electron_frohlich_coupling": 0.281, "electron_polaron_binding_meV": 24, "electron_polaron_mass_m_e": 1.0, "hole_frohlich_coupling": 0.545, "hole_polaron_binding_meV": 46, "hole_polaron_mass_m_e": 3.9, "mean_longitudinal_polar_phonon_meV": 85}, "structure": {"cell": {"a": 2.769, "c": 13.164}, "sites": [["Ni", "3a", 0, 0, 0], ["O", "6c", 0, 0, 0.2616]], "relaxed_in": "r²SCAN+U+rVV10 (U = 2.4 eV on Ni)", "starting_structure": "a calculated one from the Alexandria database"}, "ground_state": {"method": "r²SCAN+U+rVV10", "program": "dft", "energy_above_hull_meV_per_atom": 156, "magnetic_order": "none"}, "notes_on_the_results": {"notes": ["ε∞ is 9.44 and ε₀ is 12.3, and 1/ε∞ − 1/ε₀, as a mean over directions, is 0.0230. The longitudinal polar modes that screen most lie at about 84 meV.", "Electrons, at a point near k = (0.28, 0, 0.95): the conductivity mass is 0.98, and α uses ⟨√m⟩² = 0.93. Summed over the polar modes, α is 0.28, and with a mean phonon of 85 meV the length √(ħ/2mω) is 7.0 Å. The polaron is bound by 23.8 meV, and its mass is 1.0.", "Holes, at a point near k = (0.1, 0.1, 0): the conductivity mass is 3.5, and α uses ⟨√m⟩² = 3.5. Summed over the polar modes, α is 0.55, and with a mean phonon of 85 meV the length √(ħ/2mω) is 3.6 Å. The polaron is bound by 46.4 meV, and its mass is 3.9. With the band's anisotropy, the coupling adds to the polaron's mass, to first order, as α = 0.65 would in a round band. By direction and band, the masses run from about 1.7 to 11 or more, so one mass stands for them only roughly. So heavy a carrier, with so short a length, may really be a small polaron, which this model doesn't describe.", "Each band within 0.12 eV of an edge is calculated out to 0.4 Å⁻¹ from it, and interpolated smoothly between the calculated directions. The conductivity mass is from the carriers' mean squared speed in those bands, by Boltzmann's weights. Their kT is set to two fifths of the phonons' energy, so that a parabolic band's current would be carried at that energy.", "For the coupling and the range of masses, a band is taken as a parabola in each direction, which understates α and the polaron's mass where it flattens further out. Where it doesn't reach the phonons' energy, the parabola is fitted where it comes nearest to that, and is rough. In the coupling, a split-off band counts by its Boltzmann factor at 300 K, or is left out if it's over 0.04 eV away and flat in some direction. A polaron's mass is the conductivity mass times the factor that Feynman's whole solution gives for the ellipsoid that best fits its band."]}, "run_times": {"this_property": ["r²SCAN+U+rVV10 finite-difference Γ-point phonons with their ground state (3 atoms, 500 k-points): 18 s on 4 vCPUs (AMD EPYC).", "r²SCAN+U DFPT permittivity and Born charges with their ground state (3 atoms, 500 k-points, 600-point k-mesh for the field's response in a reduced basis, 2,048-point k-mesh for the sum of the electric susceptibility): 51 s on 4 vCPUs (AMD EPYC).", "r²SCAN+U+rVV10 single point with band energies, 3 runs (3 atoms, 1,323 k-points): from 6 s (bands at 1 k-point) to 8 s (bands at 197 k-points) on 4 vCPUs (AMD EPYC), summing to 21 s.", "Together these used 6.0 vCPU-minutes."]}}